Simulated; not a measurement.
{"formula": "Al2O3", "crystal": "Al2O3", "space_group": "R-3c", "property": "how much a point defect lowers the lattice thermal conductivity", "of": {"defect": "H on O's site", "site": "18e (0.3063, 0, 0.25)", "charge": -2, "unpaired_electrons": 1, "guest's_distance_from_that_site_in_r²SCAN_Å": 1.25, "masses_amu": {"H": 1.0, "O": 16.0}, "1e20_per_cm3_as_percent_of_the_atoms": 0.085}, "series": ["Defects on O's site in Al2O3, at a charge of −2, as scatterers of heat", "H on O's site in Al2O3, at each charge, as a scatterer of heat", "H on O's site in different crystals, at a charge of −2, as a scatterer of heat"], "method": {"programs": "VASP 6.6.1 for the forces, phono3py 4.13 for three-phonon scattering and the Boltzmann equation, FourPhonon 1.3 for four-phonon scattering, and our own scripts for the sum over the three lowest branches, isotope scattering (by Tamura's formula), relaxations, force constants and T-matrix", "steps": ["The defect's spin and starting structure were taken from a separate search of ours in VASP, among several structures.", "It was relaxed in r²SCAN in supercells of 80 and 160 sites, and from r²SCAN's structure in HSE06 and in PBEsol in 80, each at that method's own lattice constants, in a uniform background charge, with its spin held. Its distances and stretching constants are given for the large supercell in r²SCAN, and for the small one in the other two. ", "In each of those, force constants were calculated for the guest and its first neighbours, and for any far-moved or spin-bearing atoms and their neighbours, by moves of ±0.02 Å, with symmetry used for equivalent atoms. In r²SCAN's small supercell that was done for the nearest 21 atoms, out to about the second neighbours, and every method takes the outer ones' part from there. In r²SCAN's large supercell it was also done for 5 atoms at the ends of the bonds beyond those that the strain weakens most, and every method takes their part from there. HSE06 and PBEsol take the change from the small supercell to the large one from r²SCAN. Further out, to about 8 Å, the change in the force constants comes from the defect's strain and the pure crystal's third-order constants.", "Each phonon's rate of scattering is the T-matrix's, which holds to all orders for one defect in an endless crystal (after Mingo and others, 2010). It's averaged over the defect's orientations, multiplied by the concentration, and added to the phonon's other rates. A rate that is given for a frequency is a weighted mean over the phonons within about 12% of it, each scaled to it as the fourth power (or within about 20% and as the square, for the pure crystal's). So near a sharp resonance it can be far from the rate at that very frequency. Mass and bonds interfere, so their separate parts don't add up to the whole. A resonance here is a frequency at which one scattering channel's phase shift rises through an odd multiple of π/2, where that channel scatters as strongly as it can. It may be sharp or very broad, and is counted only if the shift goes on by at least 0.1π before it falls back. The shifts are found with the crystal's spectrum smoothed over about 0.2% of its highest frequency, so a resonance that needs a sharper feature of that spectrum, such as a flat band's edge, isn't counted. In 200 tests on coarser grids of frequencies and wavevectors, 96% gave the same result within 3%. In the others the lowest resonance moved by up to 60%, or was found on only one grid.", "The pure crystal was relaxed in each method, at 0 K and with no thermal expansion. HSE06's was relaxed in r²SCAN with the hybrid's change in the forces and stress added, as found in a supercell of 80 atoms.", "Its harmonic force constants come from moving each atom by ±0.02 Å, in r²SCAN in a supercell of 160 atoms. HSE06's and PBEsol's are those, plus the method's own difference from r²SCAN in 80 atoms. Each supercell has one k-point, away from Γ, and a cutoff of 420 eV. The dipoles' long-range part has VASP's Born charges in PBEsol, and the electronic permittivity in r²SCAN from our DFT code. It's multiplied by 1.01 in HSE06 and 0.92 in PBEsol, as fitted to their distant force constants.", "Its third- and fourth-order constants were fitted to the forces in small, randomly shaken supercells, in r²SCAN and in PBEsol. HSE06 has no fit of its own. It takes r²SCAN's, with the third order multiplied by 0.99, the ratio of the two methods' cubic forces in one shaken supercell.", "The conductivity is the lattice's alone, with three-phonon, four-phonon and natural isotope scattering, and is a mean over directions unless one is named. Relaxation times were summed over a mesh of 2,535 wavevectors, except in the three lowest branches, which our own script summed over 6,000 distinct ones that crowd towards Γ. There the three- and four-phonon rates are interpolated, with the three-phonon ones near Γ calculated on meshes two and four times as fine. For longer waves than were calculated, both are taken to fall as the square of the frequency. What the full solution of the Boltzmann equation adds to the relaxation times' result was taken from a mesh of 441 wavevectors, and the tunnelling between branches was added."], "known_error": "This method missed our pass mark against measurements at 300 K. For 11 impurities that give few free carriers, r²SCAN's added thermal resistivity is typically off by a factor of 1.6, either way, where the mark was 1.5. The worst three are off by 2.5 to 3, and the conductivity itself typically by 22%. Of 21 pairs of their samples that differ clearly, 15 are in the right order. A twelfth impurity gave no result. No oxide is in that check. It's much worse for dopants that give free carriers. For five in Si, 3C-SiC and GaN, the measured added resistivity is typically four times r²SCAN's, and can be far more, probably because the carriers' own scattering is left out. So these values aren't those of a crystal with that many free carriers. The change in the force constants is cut off beyond the nearest atoms, in every method alike. Against r²SCAN's own forces for a frozen sound wave, on ten dopants, that put the bonds' part of the scattering off by about 10% in the middle of the acoustic band, and by a typical factor of 1.5 (2.7 at worst) at the lowest frequencies tested, either way. Against published calculations of 12 defects, r²SCAN's added resistivity is within 40% for nine. For three shallow dopants it's about two to four times smaller than theirs, which we haven't explained."}, "results": {"r²SCAN": {"mean_conductivity_at_300_K_without_free_carriers_W_per_m_K": {"pure": 38.8, "1e17 per cm³": 38.8, "1e18 per cm³": 38.5, "1e19 per cm³": 36.2, "1e20 per cm³": 25.3, "1e21 per cm³": 10.8}, "defects_per_cm3_that_lower_it_by": {"a tenth": 1.6e+19, "half": 2.3e+20}, "with_1e20_defects_per_cm3": {"fall_at_300_K_percent": 35, "added_thermal_resistivity_at_300_K_m_K_per_kW": 14, "conductivity_at_300_K_with_part_of_the_scattering_W_per_m_K": {"the change of mass alone": 38.4, "the change of the bonds alone": 24.6}, "other_conductivities_W_per_m_K": {"across c, at 300 K": {"pure": 38.9, "with_defects": 25.9}, "along c, at 300 K": {"pure": 38.7, "with_defects": 24.1}, "at 200 K": {"pure": 76.0, "with_defects": 38.5}, "at 400 K": {"pure": 26.5, "with_defects": 19.5}, "at 600 K": {"pure": 16.7, "with_defects": 13.8}, "with boundaries that limit free paths to 20 nm, at 300 K": {"pure": 13.3, "with_defects": 10.1}, "with boundaries that limit free paths to 100 nm, at 300 K": {"pure": 22.5, "with_defects": 14.9}, "with boundaries that limit free paths to 1000 nm, at 300 K": {"pure": 32.2, "with_defects": 20.0}}, "below_which_half_of_the_heat_is_carried_by_relaxation_times_at_300_K": {"frequency_THz": {"pure": 5.1}, "free_path_nm": {"pure": 53}}, "mean_scattering_rates_of_phonons_at_300_K_per_ns": {"2 THz": {"by_the_defects": 4.7, "by_their_mass_alone": 0.02, "by_their_bonds_alone": 5.3, "in_the_pure_crystal": 33}, "3 THz": {"by_the_defects": 40, "by_their_mass_alone": 0.096, "by_their_bonds_alone": 81, "in_the_pure_crystal": 75}, "4 THz": {"by_the_defects": 280, "by_their_mass_alone": 0.28, "by_their_bonds_alone": 230, "in_the_pure_crystal": 130}, "6 THz": {"by_the_defects": 200, "by_their_mass_alone": 1.2, "by_their_bonds_alone": 220, "in_the_pure_crystal": 260}, "8 THz": {"by_the_defects": 190, "by_their_mass_alone": 2.5, "by_their_bonds_alone": 180, "in_the_pure_crystal": 360}, "12 THz": {"by_the_defects": 210, "by_their_mass_alone": 12, "by_their_bonds_alone": 210, "in_the_pure_crystal": 350}}}, "lowest_resonance": {"frequency_THz": 4.0}, "the_guest's_neighbours": [{"to": "1 Al", "distance_Å": 1.63, "stretching_constant_eV_per_Å2": 8.0}, {"to": "1 Al", "distance_Å": 1.7, "stretching_constant_eV_per_Å2": 4.5}, {"to": "1 O", "distance_Å": 2.11, "stretching_constant_eV_per_Å2": 4.0}, {"to": "1 O", "distance_Å": 2.18, "stretching_constant_eV_per_Å2": 3.3}, {"to": "1 O", "distance_Å": 2.32, "stretching_constant_eV_per_Å2": 1.9}, {"to": "1 Al", "distance_Å": 2.49, "stretching_constant_eV_per_Å2": 0.1}, {"to": "1 Al", "distance_Å": 2.96, "stretching_constant_eV_per_Å2": 0.3}], "O's_neighbours_in_the_pure_crystal": [{"to": "2 Al", "distance_Å": 1.85, "stretching_constant_eV_per_Å2": 6.7}, {"to": "2 Al", "distance_Å": 1.97, "stretching_constant_eV_per_Å2": 1.5}], "principal_stiffnesses_against_moving_that_atom_alone_eV_per_Å2": {"H": [3.9, 7.9, 10.9], "O in the pure crystal": [12.8, 19.9, 25.5]}}, "HSE06": {"mean_conductivity_at_300_K_without_free_carriers_W_per_m_K": {"pure": 36.7, "1e17 per cm³": 36.6, "1e18 per cm³": 36.4, "1e19 per cm³": 34.3, "1e20 per cm³": 24.4, "1e21 per cm³": 10.6}, "defects_per_cm3_that_lower_it_by": {"a tenth": 1.7e+19, "half": 2.5e+20}, "with_1e20_defects_per_cm3": {"fall_at_300_K_percent": 34, "added_thermal_resistivity_at_300_K_m_K_per_kW": 14, "conductivity_at_300_K_with_part_of_the_scattering_W_per_m_K": {"the change of mass alone": 36.3, "the change of the bonds alone": 23.7}, "other_conductivities_W_per_m_K": {"across c, at 300 K": {"pure": 36.7, "with_defects": 24.9}, "along c, at 300 K": {"pure": 36.6, "with_defects": 23.3}, "at 200 K": {"pure": 71.3, "with_defects": 37.1}, "at 400 K": {"pure": 25.2, "with_defects": 18.8}, "at 600 K": {"pure": 15.9, "with_defects": 13.2}, "with boundaries that limit free paths to 20 nm, at 300 K": {"pure": 12.9, "with_defects": 9.86}, "with boundaries that limit free paths to 100 nm, at 300 K": {"pure": 21.5, "with_defects": 14.4}, "with boundaries that limit free paths to 1000 nm, at 300 K": {"pure": 30.5, "with_defects": 19.3}}, "below_which_half_of_the_heat_is_carried_by_relaxation_times_at_300_K": {"frequency_THz": {"pure": 5.1}, "free_path_nm": {"pure": 51}}, "mean_scattering_rates_of_phonons_at_300_K_per_ns": {"2 THz": {"by_the_defects": 4.7, "by_their_mass_alone": 0.021, "by_their_bonds_alone": 5.2, "in_the_pure_crystal": 35}, "3 THz": {"by_the_defects": 36, "by_their_mass_alone": 0.098, "by_their_bonds_alone": 64, "in_the_pure_crystal": 80}, "4 THz": {"by_the_defects": 250, "by_their_mass_alone": 0.29, "by_their_bonds_alone": 250, "in_the_pure_crystal": 140}, "6 THz": {"by_the_defects": 210, "by_their_mass_alone": 1.2, "by_their_bonds_alone": 220, "in_the_pure_crystal": 280}, "8 THz": {"by_the_defects": 190, "by_their_mass_alone": 2.4, "by_their_bonds_alone": 180, "in_the_pure_crystal": 380}, "12 THz": {"by_the_defects": 220, "by_their_mass_alone": 12, "by_their_bonds_alone": 210, "in_the_pure_crystal": 380}}}, "lowest_resonance": {"frequency_THz": 4.1}, "the_guest's_neighbours": [{"to": "1 Al", "distance_Å": 1.62, "stretching_constant_eV_per_Å2": 8.5}, {"to": "1 Al", "distance_Å": 1.7, "stretching_constant_eV_per_Å2": 4.4}, {"to": "1 O", "distance_Å": 2.1, "stretching_constant_eV_per_Å2": 3.9}, {"to": "1 O", "distance_Å": 2.16, "stretching_constant_eV_per_Å2": 3.4}, {"to": "1 O", "distance_Å": 2.34, "stretching_constant_eV_per_Å2": 1.7}, {"to": "1 Al", "distance_Å": 2.49, "stretching_constant_eV_per_Å2": 0.2}, {"to": "1 Al", "distance_Å": 2.97, "stretching_constant_eV_per_Å2": 0.2}], "O's_neighbours_in_the_pure_crystal": [{"to": "2 Al", "distance_Å": 1.85, "stretching_constant_eV_per_Å2": 6.4}, {"to": "2 Al", "distance_Å": 1.97, "stretching_constant_eV_per_Å2": 1.4}], "principal_stiffnesses_against_moving_that_atom_alone_eV_per_Å2": {"H": [3.8, 7.7, 10.9], "O in the pure crystal": [12.7, 19.8, 25.4]}}, "PBEsol": {"mean_conductivity_at_300_K_without_free_carriers_W_per_m_K": {"pure": 35.9, "1e17 per cm³": 35.9, "1e18 per cm³": 35.6, "1e19 per cm³": 33.2, "1e20 per cm³": 22.7, "1e21 per cm³": 9.41}, "defects_per_cm3_that_lower_it_by": {"a tenth": 1.4e+19, "half": 2.1e+20}, "with_1e20_defects_per_cm3": {"fall_at_300_K_percent": 37, "added_thermal_resistivity_at_300_K_m_K_per_kW": 16, "conductivity_at_300_K_with_part_of_the_scattering_W_per_m_K": {"the change of mass alone": 35.5, "the change of the bonds alone": 22.2}, "other_conductivities_W_per_m_K": {"across c, at 300 K": {"pure": 36.1, "with_defects": 23.4}, "along c, at 300 K": {"pure": 35.5, "with_defects": 21.4}, "at 200 K": {"pure": 69.5, "with_defects": 33.7}, "at 400 K": {"pure": 24.7, "with_defects": 17.7}, "at 600 K": {"pure": 15.6, "with_defects": 12.6}, "with boundaries that limit free paths to 20 nm, at 300 K": {"pure": 12.7, "with_defects": 9.66}, "with boundaries that limit free paths to 100 nm, at 300 K": {"pure": 21.2, "with_defects": 13.9}, "with boundaries that limit free paths to 1000 nm, at 300 K": {"pure": 29.9, "with_defects": 18.2}}, "below_which_half_of_the_heat_is_carried_by_relaxation_times_at_300_K": {"frequency_THz": {"pure": 5.0}, "free_path_nm": {"pure": 49}}, "mean_scattering_rates_of_phonons_at_300_K_per_ns": {"2 THz": {"by_the_defects": 7.7, "by_their_mass_alone": 0.023, "by_their_bonds_alone": 9.5, "in_the_pure_crystal": 36}, "3 THz": {"by_the_defects": 150, "by_their_mass_alone": 0.11, "by_their_bonds_alone": 310, "in_the_pure_crystal": 81}, "4 THz": {"by_the_defects": 200, "by_their_mass_alone": 0.32, "by_their_bonds_alone": 220, "in_the_pure_crystal": 140}, "6 THz": {"by_the_defects": 210, "by_their_mass_alone": 1.4, "by_their_bonds_alone": 200, "in_the_pure_crystal": 280}, "8 THz": {"by_the_defects": 190, "by_their_mass_alone": 2.6, "by_their_bonds_alone": 180, "in_the_pure_crystal": 360}, "12 THz": {"by_the_defects": 210, "by_their_mass_alone": 14, "by_their_bonds_alone": 210, "in_the_pure_crystal": 380}}}, "lowest_resonance": {"frequency_THz": 3.3}, "the_guest's_neighbours": [{"to": "1 Al", "distance_Å": 1.64, "stretching_constant_eV_per_Å2": 7.7}, {"to": "1 Al", "distance_Å": 1.74, "stretching_constant_eV_per_Å2": 3.6}, {"to": "1 O", "distance_Å": 2.09, "stretching_constant_eV_per_Å2": 3.8}, {"to": "1 O", "distance_Å": 2.2, "stretching_constant_eV_per_Å2": 2.9}, {"to": "1 O", "distance_Å": 2.3, "stretching_constant_eV_per_Å2": 1.9}, {"to": "1 Al", "distance_Å": 2.47, "stretching_constant_eV_per_Å2": 0.1}, {"to": "1 Al", "distance_Å": 3.0, "stretching_constant_eV_per_Å2": 0.2}], "O's_neighbours_in_the_pure_crystal": [{"to": "2 Al", "distance_Å": 1.86, "stretching_constant_eV_per_Å2": 6.4}, {"to": "2 Al", "distance_Å": 1.97, "stretching_constant_eV_per_Å2": 1.6}], "principal_stiffnesses_against_moving_that_atom_alone_eV_per_Å2": {"H": [3.4, 6.6, 9.9], "O in the pure crystal": [11.6, 18.5, 23.9]}}}, "agreement": "At 300 K, 1e20 of these defects per cm³ lower the mean conductivity by 35% in r²SCAN, 34% in HSE06 and 37% in PBEsol. So the methods agree closely on the added resistivity, whose largest value is 1.17 times the smallest. Beside that of the O that it replaces, the guest's mean stiffness is 61% lower in r²SCAN, 61% lower in HSE06 and 63% lower in PBEsol. In every method the change of the bonds alone scatters more than that of mass. The lowest resonance is at 4.0 THz in r²SCAN, 4.1 THz in HSE06 and 3.3 THz in PBEsol.", "structure": {"host": {"cell_in_Å": {"r²SCAN": {"a": 4.754, "c": 12.98}, "HSE06": {"a": 4.751, "c": 12.973}, "PBEsol": {"a": 4.773, "c": 13.008}}, "sites_in_r²SCAN": [["Al", "12c", 0.0, 0.0, 0.1482], ["O", "18e", 0.3063, 0.0, 0.25]], "starting_structure": "a measured one from the Crystallography Open Database"}, "the_guest's_place_in_r²SCAN_as_fractions_of_the_cell": [0.378, 0.818, 0.201], "nearby_atoms_in_r²SCAN_in_Å_from_the_guest_with_x_along_a_and_y_in_the_plane_of_a_and_b": [["H", 0.0, 0.0, 0.0], ["Al", 0.21, -0.67, 1.47], ["Al", -0.15, 1.64, 0.42], ["O", 0.97, 0.85, -1.67], ["O", 1.97, -0.59, 0.73], ["O", -1.54, -0.75, -1.56], ["O", -0.59, -2.18, 0.67], ["Al", 0.14, -0.6, -2.34], ["Al", -2.23, 0.85, -0.72], ["Al", 2.47, 0.76, -0.68], ["O", 1.75, 1.93, 0.68], ["O", 1.07, -2.0, -1.52], ["Al", -2.13, 0.78, 1.91], ["Al", -2.21, -1.97, -0.21], ["O", -2.94, -0.51, 0.63], ["O", -1.41, 2.14, -1.69], ["O", 0.98, 0.6, 2.92]]}, "notes": {"on all the methods": ["These values are for this defect alone, spread at random, with no clusters or precipitates. The higher concentrations may be far more than the crystal can dissolve.", "A charged defect comes with free carriers or with other defects that balance its charge, and their own scattering is left out, as is any heat that carriers conduct. For a shallow dopant, the free carriers can scatter more than the dopant does.", "The charge's pull on the ions is included only within the supercell. In 16 tests in r²SCAN, carrying it on to 11 Å by Coulomb's law typically raised the added resistivity by about 10% (from −4 to +21%), so it's probably a little low here, unless other charges screen that pull. The rates at the lowest frequencies typically rose by half, and at most nearly threefold, while some others fell. In 56 more tests it moved the lowest resonance by over 10% in about a tenth, and at most by a factor of two.", "Scattering by the defect's spin, or by its hopping between equivalent distortions, is left out.", "In r²SCAN the guest has moved 1.2 Å off the site of the O that it replaces, so it isn't a plain substitution, and is more like an interstitial beside a vacancy.", "Spin–orbit coupling is left out.", "In r²SCAN, the added resistivity at 1e20 per cm³ changes by 0.29% without the finest mesh of wavevectors, by relaxation times, and by 12% if the second neighbours' own force constants come from the strain alone.", "One of the pure crystal's shear moduli can be found from its long waves in two ways, which elasticity requires to agree. As speeds of sound, they differ by 7% in r²SCAN, probably from errors in the supercell's most distant force constants. ", "The pure crystal's own force constants and scattering rates were calculated once beforehand, in 304 core-hours, which the runs below leave out.", "VASP prints its BRMIX warning once in a charged cell's first, rough run, since that starts from neutral atoms' density. That one is harmless."]}, "run_times": ["r²SCAN relaxation in VASP (80 atoms): 836 s on 16 vCPUs (AMD EPYC).", "r²SCAN force constants in VASP, 6 runs (80 atoms): 649 to 3,196 s each on 16 vCPUs (AMD EPYC, Intel Xeon).", "the change in the force constants, and the supercell's stability, 5 runs: 2 s each on 4 vCPUs (AMD EPYC, Intel Xeon).", "r²SCAN relaxation in VASP (160 atoms): 1,182 s on 32 vCPUs (AMD EPYC).", "r²SCAN force constants in VASP, 15 runs (160 atoms): 745 to 1,661 s each on 32 vCPUs (AMD EPYC, Intel Xeon).", "the T-matrix, and the Boltzmann equation in phono3py, 3 runs: 292 to 318 s each on 16 vCPUs (AMD EPYC).", "the scattering's phase shifts, for any resonances, 3 runs: 59 to 66 s each on 16 vCPUs (AMD EPYC).", "HSE06 relaxation in VASP (80 atoms): 1,407 s on 16 vCPUs (Intel Xeon).", "HSE06 single point, with the orbitals' phases, in VASP (80 atoms): 516 s on 16 vCPUs (Intel Xeon).", "HSE06 force constants in VASP, 10 runs (80 atoms): 1,548 to 3,531 s each on 16 vCPUs (AMD EPYC, Intel Xeon).", "PBEsol relaxation in VASP (80 atoms): 352 s on 16 vCPUs (AMD EPYC).", "PBEsol force constants in VASP (80 atoms): 2,559 s on 16 vCPUs (AMD EPYC)."]}